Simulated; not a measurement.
{"formula": "NbV3O8", "space_group": "Cm", "property": "pair of antisites", "of": {"defect": "Nb and V on each other's sites", "charge": 0}, "method": {"name": "r²SCAN+U (U = 1 eV on V) supercell, relaxed in a fixed cell", "program": "dft", "known_error": "It wasn't checked against measurement; in our tests larger cells changed it by up to 0.52 eV, and may change it by more where the two atoms aren't neighbours or leave their sites."}, "notes": ["Two nearby atoms of unlike elements, from among Nb and V, were exchanged in an antiferromagnetic supercell of 96 atoms that repeats every 10.1 Å, and all atoms were relaxed in the fixed cell.", "Only the neutral defect was calculated, though in a crystal with a gap a charged one may cost less.", "An element's sites are numbered in the order in which the structure lists them.", "The remaining notes are on the crystal's structure and ground state.", "In our tests on oxides, the gap in r²SCAN with a U missed measured ones by 0.5 eV on average, and was about as often too wide as too narrow.", "r²SCAN+U can choose the wrong magnetic order, or give one to a crystal that really has none."], "caution": "Some of these results are doubtful; see the notes after them.", "values": {"energy_to_exchange_two_nearby_atoms_eV": -0.54}, "structure": {"cell": {"a": 12.191, "b": 3.794, "c": 6.59, "beta": 106.45}, "sites": [["Nb", "2a", 0, 0, 0], ["V", "2a", 0.0998, 0, 0.5808], ["V", "2a", 0.2956, 0, 0.9725], ["V", "2a", 0.3963, 0, 0.5445], ["O", "2a", 0.0635, 0, 0.2816], ["O", "2a", 0.1352, 0, 0.9068], ["O", "2a", 0.2497, 0, 0.6453], ["O", "2a", 0.3332, 0, 0.2889], ["O", "2a", 0.4617, 0, 0.9357], ["O", "2a", 0.5569, 0, 0.5713], ["O", "2a", 0.8342, 0, 0.9837], ["O", "2a", 0.9371, 0, 0.6283]], "relaxed_in": "r²SCAN+U (U = 1 eV on V)", "starting_structure": "a calculated one from the Materials Project"}, "ground_state": {"method": "r²SCAN+U", "program": "dft", "energy_above_hull_meV_per_atom": 30, "magnetic_order": "antiferromagnetic"}, "notes_on_the_results": {"notes": ["Those differ slightly, which adds to the error of any difference between the runs, and can by itself fail a check.", "The cheapest pair is Nb–V1 (3.67 Å), whose exchange takes −0.54 eV. Since that is below zero, the crystal is lower with some atoms exchanged than in this order.", "The mean distance to the atoms that were nearest to each site goes from 1.93 to 1.89 Å with V on Nb's site (5 O) and from 1.87 to 1.90 Å with Nb on V1's site (3 O, which end at 1.82 to 1.98 Å).", "The exchanged atoms' moments: V +0.9 μB, against +0.8 on its own site. Each is counted in a sphere whose size follows the atom's shortest bond, so part of a change can come from that. The crystal's gap in r²SCAN+U is 1.08 eV, and the swap leaves no level deep in it, and no free electrons or holes. Its empty levels lie down to about 0.2 eV under the conduction band.", "With a U, electrons can settle in several states. Those beside the swap weren't fully searched, and no start moved an electron between atoms, so a lower state may have been missed.", "A learned potential (PET-OMat) gave DFT its first guesses, and found no other low minimum by pushing the atoms around this pair, leaving aside any in which it goes back. Also relaxed: Nb–V1 (3.32 Å), 0.01 eV higher; Nb–V3 (3.47 Å), 0.21 eV higher; Nb–V2 (3.10 Å), 0.50 eV higher."]}, "run_times": {"this_property": ["The learned potential PET-OMat, relaxations of a supercell with an antisite pair (96 atoms, 4 defect positions): 70 s on 16 vCPUs (Intel Xeon).", "r²SCAN+U relaxation in a fixed cell, 5 runs (96 atoms, 8 k-points, spin-polarised): from 2.2 min (8 steps) to 14 min (22 steps) on 16 vCPUs, summing to 27 min.", "r²SCAN+U single point, 13 runs (spin-polarised): from 16 s (24 atoms, 32 k-points) to 6.4 min (96 atoms, 3×3×3 k-mesh) on 16 vCPUs, summing to 33 min.", "r²SCAN+U single point, 3 runs (96 atoms, 8 k-points, spin-polarised): 4.4 to 9.7 min each on 16 vCPUs, summing to 20 min.", "Together these used 21 vCPU-hours.", "Its runs, timed or not, include those on the perfect crystal."]}}